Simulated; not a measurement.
{"material": "amorphous SiO₂/largely crystalline HfO₂ with an oxide layer of 75% Ac and 25% Pb", "family": "dipole layers between amorphous silica and largely crystalline hafnia", "design": {"dopant": "Pb", "codopant": "Ac", "share": 75}, "added_cations_1e14_per_cm2": {"Ac": 5.44, "Pb": 1.81}, "method": "Learned potentials made this structure. NEP89 quenched the two films, and PET-MAD relaxed them, and then, with every mass set to 25 u, melted the middle of the stack at 5000 K, held it at 3200 K for 4.5 ps, cooled it to 1400 K in 9 ps and then to 100 K, and relaxed it. r²SCAN at 500 eV (PAW, Γ point, dipole correction) then relaxed it for up to 12 steps, towards 0.12 eV/Å. Atoms tagged 0 stayed where the potentials put them, and those tagged 2 moved as one body. The undoped stacks' and crystalline oxides' values were calculated beforehand in the DFT code, with the same PAW files. A threshold shift is the vacuum step of a blank, which is the same stack with a layer of HfO₂, less this stack's.", "check_against_measurements": "This method missed its check: for six elements, differences between mean shifts were 0.32 V off, where 0.25 was allowed and predicting no change gives 0.44. That supports a large change's direction, and not its size. The other quantities are unchecked. No measured shift was compared for Ac. No measured shift was compared for Pb.", "limits": "There is no silicon channel, gate metal or fixed charge, and the layer was put at the interface by hand. The potentials have no explicit long-range electrostatics. PET-MAD's energies favour large dipoles more than r²SCAN's do, so it probably exaggerates differences between layers. The slab's free faces can set its gap. The melt's height is fixed by an assumed volume for each oxide, which the added thickness mostly repeats.", "note": "This is one small glass. Its step scatters from glass to glass by 0.6 to 1.2 V, depending on the layer, so only the mean of many is a prediction. A state's shares are as the DFT code divides it among the atoms, and another division would give other shares.", "zero_of_the_shifts": "The blank only adds HfO₂ to HfO₂, which should shift nothing, yet its vacuum step lies 0.26 ± 0.05 V from that of the stack with no layer, for an unknown cause. So the zero of these shifts is unsure by about that much, and those from the blank were mostly more negative than the measured ones.", "threshold_shift_of_all_cells_V": {"mean": -0.815, "standard_error": 0.072, "cells": 127, "mean_from_the_stack_with_no_layer": -0.549}, "r2SCAN": {"vacuum_step_hafnia_less_silica_eV": 0.266, "slab_gap_eV": 3.733, "highest_filled_state_shares": {"O": 0.73, "Si": 0.0, "Hf": 0.03, "Ac": 0.03, "Pb": 0.2}, "lowest_empty_state_shares": {"O": 0.7, "Si": 0.24, "Hf": 0.01, "Ac": 0.04, "Pb": 0.01}, "threshold_shift_V": -1.85, "largest_force_left_eV_per_angstrom": 0.092, "dopants": {"Ac": {"effective_coordination_number": 5.4, "oxygen_bond_angstrom": 2.519, "share_of_its_oxygens_on_Si": 0.19, "share_of_its_oxygens_on_Hf": 0.7}, "Pb": {"effective_coordination_number": 3.89, "oxygen_bond_angstrom": 2.38, "share_of_its_oxygens_on_Si": 0.25, "share_of_its_oxygens_on_Hf": 0.62}}, "Si_O_Si_bridges": 46, "oxygens_on_one_Si": 4, "O_O_bonds": 0}, "structure_from_the_learned_potentials": {"cell_angstrom": [10.5, 10.5, 30.0], "elements": "O O Si O O O O Si O O O Si O O O Si O Si Si O O O O O O O Si O Si Si O O O Si O O Si O Si O Si O O O O Si O O Si O Si O O O O Si O O Si O O Si Si O O Si Si O Si Si O O O Hf O Hf O Hf Hf Hf Hf Hf O O O O O Hf O O O O O O O Hf O Hf O Hf O Hf O O Hf O Hf O Hf O O O Hf O O O O Hf O O O O O Hf O Hf Hf O O O Hf O Hf O O O O Hf O Hf O O O O O O O O Ac Ac O O Pb O Ac O Ac Pb O Ac Ac O O", "tags": "0111011001111001111101001101100101010000011001100000110001111011000011011112221212222212111212112221222111221211112221221212112112111111222221211111111111111111111", "positions_angstrom": [[8.967, 6.445, 8.339], [10.182, 10.483, 12.89], [2.462, 2.956, 11.791], [5.054, 6.692, 9.969], [9.405, 0.626, 8.225], [7.949, 5.685, 12.525], [9.314, 4.812, 10.48], [9.169, 3.607, 6.47], [5.308, 5.463, 5.511], [6.776, 10.014, 16.668], [8.562, 8.355, 12.72], [7.65, 7.218, 12.002], [2.928, 6.245, 14.454], [7.286, 8.563, 8.102], [1.901, 3.538, 7.752], [0.908, 0.388, 11.965], [8.497, 0.637, 10.612], [2.051, 4.374, 9.121], [9.625, 10.49, 9.66], [2.825, 9.443, 9.819], [4.008, 9.13, 7.591], [3.641, 4.702, 9.288], [6.119, 5.39, 7.944], [0.86, 5.498, 9.012], [4.653, 10.222, 11.512], [7.686, 0.486, 13.04], [3.455, 10.267, 8.587], [8.317, 2.966, 12.119], [3.305, 9.326, 11.343], [6.698, 5.622, 6.392], [3.082, 10.198, 5.429], [0.521, 0.375, 10.398], [2.336, 0.606, 7.763], [8.792, 9.825, 13.433], [7.866, 4.524, 6.045], [1.373, 1.89, 12.425], [9.377, 0.523, 6.598], [7.292, 7.122, 6.036], [1.704, 3.716, 6.149], [3.676, 7.601, 5.296], [1.979, 0.696, 6.168], [2.14, 9.908, 12.275], [6.093, 7.523, 12.308], [3.804, 6.419, 7.476], [4.608, 0.813, 9.11], [3.781, 5.07, 13.741], [6.261, 1.758, 11.102], [8.884, 2.026, 6.145], [8.414, 7.812, 9.013], [9.402, 3.874, 8.055], [4.685, 5.792, 8.667], [0.396, 0.261, 6.02], [1.726, 3.625, 10.531], [2.771, 3.86, 13.118], [2.661, 4.949, 5.586], [9.754, 5.168, 8.96], [0.123, 4.007, 5.787], [10.176, 4.555, 13.114], [7.721, 1.492, 11.736], [4.546, 5.461, 12.343], [7.796, 7.314, 10.416], [7.172, 8.71, 6.468], [9.015, 4.48, 12.033], [3.746, 2.164, 11.262], [8.358, 9.813, 6.099], [4.127, 9.036, 5.975], [3.829, 6.07, 5.893], [2.122, 2.226, 5.592], [4.826, 6.835, 11.562], [4.85, 1.131, 10.705], [5.762, 9.239, 5.802], [9.559, 8.882, 9.455], [8.353, 1.706, 19.386], [7.122, 3.222, 19.089], [5.202, 9.732, 18.834], [3.767, 9.335, 23.17], [0.266, 5.454, 24.649], [2.014, 1.499, 24.273], [3.719, 8.234, 19.177], [7.262, 4.091, 23.18], [3.815, 3.001, 19.669], [2.015, 6.751, 24.278], [9.005, 5.502, 22.698], [7.267, 7.899, 24.704], [9.003, 0.251, 22.686], [0.265, 7.897, 24.7], [3.744, 9.496, 20.97], [0.265, 4.088, 23.175], [7.202, 9.951, 21.014], [6.542, 2.563, 17.097], [2.046, 9.643, 18.945], [5.518, 8.221, 22.889], [5.308, 4.338, 18.962], [2.014, 5.5, 22.694], [9.434, 6.846, 18.742], [0.286, 8.261, 19.273], [7.262, 2.646, 24.702], [7.264, 9.337, 23.17], [9.011, 2.975, 22.886], [9.061, 5.702, 20.425], [9.014, 8.221, 22.886], [0.264, 9.336, 23.171], [7.259, 0.204, 24.644], [0.263, 4.358, 20.85], [5.517, 5.772, 20.497], [0.341, 9.544, 21.006], [9.01, 1.5, 24.272], [5.513, 2.974, 22.888], [2.013, 0.486, 20.545], [5.516, 5.503, 22.696], [3.741, 1.564, 21.09], [0.268, 6.874, 20.845], [1.896, 10.093, 16.815], [9.118, 9.509, 19.026], [3.766, 0.201, 24.643], [2.016, 2.972, 22.883], [0.265, 2.644, 24.695], [9.1, 0.264, 20.556], [5.512, 0.252, 22.684], [3.765, 7.896, 24.7], [0.871, 1.28, 16.547], [2.015, 8.222, 22.886], [7.148, 4.184, 20.954], [5.516, 6.75, 24.282], [7.278, 6.751, 20.385], [5.478, 0.732, 17.359], [5.513, 1.497, 24.273], [8.67, 4.403, 18.737], [5.516, 1.744, 19.292], [0.257, 0.204, 24.642], [5.352, 0.224, 20.647], [8.162, 6.449, 16.027], [1.972, 5.712, 20.593], [0.286, 1.5, 20.443], [1.025, 4.981, 16.274], [3.806, 0.385, 16.397], [7.262, 5.454, 24.66], [9.014, 6.752, 24.282], [3.762, 2.644, 24.702], [3.765, 4.088, 23.176], [2.012, 0.249, 22.69], [2.371, 4.393, 18.971], [3.765, 5.454, 24.652], [3.774, 6.858, 20.744], [4.772, 4.514, 14.889], [2.454, 1.754, 18.902], [3.753, 4.361, 21.121], [3.437, 8.141, 17.026], [0.303, 3.045, 18.618], [3.226, 5.69, 16.995], [9.026, 2.904, 15.531], [2.005, 7.003, 18.928], [3.906, 8.678, 14.854], [5.2, 6.9, 18.661], [0.687, 3.136, 14.815], [9.01, 9.487, 14.97], [7.273, 4.362, 15.463], [8.861, 0.644, 16.601], [1.796, 9.152, 15.058], [7.369, 7.917, 18.032], [10.409, 7.245, 15.448], [3.565, 7.82, 11.813], [0.378, 8.665, 17.198]]}, "structure_after_r2SCAN": {"cell_angstrom": [10.5, 10.5, 30.0], "elements": "O O Si O O O O Si O O O Si O O O Si O Si Si O O O O O O O Si O Si Si O O O Si O O Si O Si O Si O O O O Si O O Si O Si O O O O Si O O Si O O Si Si O O Si Si O Si Si O O O Hf O Hf O Hf Hf Hf Hf Hf O O O O O Hf O O O O O O O Hf O Hf O Hf O Hf O O Hf O Hf O Hf O O O Hf O O O O Hf O O O O O Hf O Hf Hf O O O Hf O Hf O O O O Hf O Hf O O O O O O O O Ac Ac O O Pb O Ac O Ac Pb O Ac Ac O O", "tags": "0111011001111001111101001101100101010000011001100000110001111011000011011112221212222212111212112221222111221211112221221212112112111111222221211111111111111111111", "positions_angstrom": [[8.967, 6.445, 8.339], [10.027, 10.446, 12.904], [2.316, 2.886, 11.791], [5.004, 6.647, 9.996], [9.405, 0.626, 8.225], [7.802, 5.642, 12.385], [9.305, 4.813, 10.463], [9.169, 3.607, 6.47], [5.308, 5.463, 5.511], [6.081, 9.709, 16.574], [8.48, 8.297, 12.645], [7.528, 7.186, 11.942], [2.579, 6.156, 14.402], [7.286, 8.563, 8.102], [1.901, 3.538, 7.752], [0.778, 0.31, 11.994], [8.364, 0.576, 10.532], [2.039, 4.361, 9.131], [9.564, 10.468, 9.657], [2.784, 9.467, 9.806], [4.008, 9.13, 7.591], [3.631, 4.686, 9.261], [6.119, 5.39, 7.944], [0.86, 5.498, 9.012], [4.569, 10.207, 11.522], [7.532, 0.436, 12.931], [3.455, 10.267, 8.587], [8.285, 2.912, 11.991], [3.224, 9.314, 11.348], [6.698, 5.622, 6.392], [3.082, 10.198, 5.429], [0.435, 0.336, 10.418], [2.336, 0.606, 7.763], [8.606, 9.772, 13.387], [7.866, 4.524, 6.045], [1.224, 1.822, 12.398], [9.377, 0.523, 6.598], [7.292, 7.122, 6.036], [1.704, 3.716, 6.149], [3.676, 7.601, 5.296], [1.979, 0.696, 6.168], [2.029, 9.847, 12.28], [5.982, 7.501, 12.282], [3.804, 6.419, 7.476], [4.608, 0.813, 9.11], [3.499, 5.013, 13.749], [6.16, 1.792, 11.083], [8.884, 2.026, 6.145], [8.414, 7.812, 9.013], [9.402, 3.874, 8.055], [4.685, 5.792, 8.667], [0.396, 0.261, 6.02], [1.658, 3.567, 10.489], [2.559, 3.799, 13.092], [2.661, 4.949, 5.586], [9.754, 5.168, 8.96], [0.123, 4.007, 5.787], [10.008, 4.543, 13.13], [7.628, 1.466, 11.666], [4.359, 5.448, 12.398], [7.703, 7.333, 10.361], [7.172, 8.71, 6.468], [8.909, 4.459, 12.001], [3.615, 2.106, 11.266], [8.358, 9.813, 6.099], [4.127, 9.036, 5.975], [3.829, 6.07, 5.893], [2.122, 2.226, 5.592], [4.705, 6.789, 11.593], [4.764, 1.12, 10.725], [5.762, 9.239, 5.802], [9.564, 8.861, 9.433], [7.605, 1.4, 19.423], [6.364, 2.877, 19.087], [4.48, 9.409, 18.793], [2.997, 8.983, 23.126], [-0.504, 5.102, 24.605], [1.244, 1.147, 24.229], [2.989, 7.921, 19.164], [6.492, 3.739, 23.136], [3.056, 2.663, 19.64], [1.245, 6.399, 24.234], [8.235, 5.15, 22.654], [6.497, 7.547, 24.66], [8.233, -0.101, 22.642], [-0.505, 7.545, 24.656], [3.006, 9.157, 20.94], [-0.505, 3.736, 23.131], [6.446, 9.604, 20.971], [5.876, 2.187, 17.098], [1.326, 9.32, 18.924], [4.748, 7.869, 22.845], [4.538, 4.001, 18.909], [1.244, 5.148, 22.65], [8.698, 6.525, 18.732], [-0.435, 7.928, 19.212], [6.492, 2.294, 24.658], [6.494, 8.985, 23.126], [8.241, 2.623, 22.842], [8.31, 5.387, 20.366], [8.244, 7.869, 22.842], [-0.506, 8.984, 23.127], [6.489, -0.148, 24.6], [-0.522, 4.027, 20.771], [4.765, 5.442, 20.449], [-0.41, 9.193, 20.965], [8.24, 1.148, 24.228], [4.743, 2.622, 22.844], [1.251, 0.153, 20.511], [4.746, 5.151, 22.652], [2.983, 1.226, 21.064], [-0.472, 6.541, 20.814], [1.213, 9.737, 16.776], [8.412, 9.209, 18.948], [2.996, -0.151, 24.599], [1.246, 2.62, 22.839], [-0.505, 2.292, 24.651], [8.349, -0.088, 20.514], [4.742, -0.1, 22.64], [2.995, 7.544, 24.656], [0.182, 0.934, 16.528], [1.245, 7.87, 22.842], [6.394, 3.849, 20.916], [4.746, 6.398, 24.238], [6.529, 6.41, 20.371], [4.792, 0.396, 17.327], [4.743, 1.145, 24.229], [7.83, 4.102, 18.559], [4.768, 1.419, 19.274], [-0.513, -0.148, 24.598], [4.602, -0.108, 20.606], [7.603, 6.321, 15.982], [1.226, 5.382, 20.543], [-0.471, 1.15, 20.409], [0.49, 4.677, 16.165], [3.116, 0.131, 16.368], [6.492, 5.102, 24.616], [8.244, 6.4, 24.238], [2.992, 2.292, 24.658], [2.995, 3.736, 23.132], [1.242, -0.103, 22.646], [1.639, 4.075, 18.936], [2.995, 5.102, 24.608], [3.032, 6.524, 20.732], [4.407, 4.417, 14.937], [1.684, 1.426, 18.896], [2.993, 4.017, 21.089], [2.729, 7.887, 17.017], [-0.438, 2.72, 18.578], [2.656, 5.39, 16.991], [8.492, 2.571, 15.382], [1.294, 6.685, 18.906], [3.325, 8.445, 14.866], [4.46, 6.577, 18.636], [0.198, 2.797, 14.758], [8.612, 9.425, 14.919], [6.78, 4.111, 15.757], [8.209, 0.432, 16.564], [1.182, 8.874, 14.978], [6.673, 7.654, 17.963], [9.859, 6.922, 15.312], [3.446, 7.788, 11.756], [-0.289, 8.34, 17.152]]}, "run_times": ["melt and quench of 2 cells with the learned potential PET-MAD, 64 runs (163 atoms): 2,033 to 6,212 s each on 4 vCPUs (AMD EPYC, Intel Xeon).", "r²SCAN relaxation, 128 runs (163 atoms): 341 to 1,994 s each on 16 vCPUs (AMD EPYC, Intel Xeon).", "HSE06 single point, 4 runs (163 atoms): 802 to 1,280 s each on 16 vCPUs (AMD EPYC, Intel Xeon)."]}